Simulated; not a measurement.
{"formula": "MgMn(SeO4)2", "space_group": "I-4m2", "property": "electric field gradients and quadrupole couplings", "method": {"name": "r²SCAN+U (U = 1.7 eV on Mn)", "program": "dft", "known_error": "In our tests on 74 crystals, none a known magnet or with a U, 83 quadrupole couplings lay typically 10% from the measured ones, but small ones can be far off, and in four salts with nearly degenerate d orbitals Fe's Mössbauer splittings were mostly 1.6 to 3 times too large."}, "notes": ["The gradients are for atoms at rest. Vzz is the tensor's principal value of largest size. A coupling is the size of eQVzz/h, for the isotope's tabulated quadrupole moment Q (Stone, IAEA, INDC(NDS)-0833, 2021). A site's number counts its element's sites in the structure's order.", "The gradients are those of the magnetic state, whose order, uneven filling of the orbitals or slight distortion can give a site a gradient or an asymmetry that the structure's symmetry forbids. Where it makes a site's atoms differ, the largest is given. An NQR line leaves out the hyperfine field of that order, which would split it.", "The remaining notes are on the crystal's structure and ground state.", "In our tests on oxides of divalent Mn or Ni, the gap in r²SCAN with a U was mostly too narrow, by up to 1.8 eV.", "r²SCAN+U can choose the wrong magnetic order, or give one to a crystal that really has none."], "values": {"sites": {"Mg": {"Vzz_1e21_V_per_m2": -0.01, "asymmetry": 0.01, "isotope": "25Mg", "quadrupole_coupling_size_MHz": 0.049, "highest_NQR_line_MHz": 0.015}, "Mn": {"Vzz_1e21_V_per_m2": 0.34, "asymmetry": 0.02, "Vzz_axis": "along c", "isotope": "55Mn", "quadrupole_coupling_size_MHz": 2.71, "highest_NQR_line_MHz": 0.814}, "Se1": {"Vzz_1e21_V_per_m2": -0.163, "asymmetry": 0.26}, "Se2": {"Vzz_1e21_V_per_m2": 0.9, "asymmetry": 0.0}, "O1": {"Vzz_1e21_V_per_m2": 17.9, "asymmetry": 0.08, "isotope": "17O", "quadrupole_coupling_size_MHz": 11.1, "highest_NQR_line_MHz": 3.32}, "O2": {"Vzz_1e21_V_per_m2": 17.8, "asymmetry": 0.11, "isotope": "17O", "quadrupole_coupling_size_MHz": 11.0, "highest_NQR_line_MHz": 3.29}}}, "structure": {"cell": {"a": 6.832, "c": 6.079}, "sites": [["Mg", "2a", 0, 0, 0], ["Mn", "2c", 0, 0.5, 0.25], ["Se", "2b", 0, 0, 0.5], ["Se", "2d", 0, 0.5, 0.75], ["O", "8i", 0.1836, 0, 0.6754], ["O", "8i", 0.3134, 0, 0.079]], "relaxed_in": "r²SCAN+U (U = 1.7 eV on Mn)", "starting_structure": "a calculated one from the Alexandria database"}, "ground_state": {"method": "r²SCAN+U", "program": "dft", "energy_above_hull_meV_per_atom": 98, "magnetic_order": "antiferromagnetic"}, "notes_on_the_results": {"notes": ["By Löwdin's projections, Mn's d orbitals hold 5.18 electrons, and dxy + dx²−y² − (dxz + dyz)/2 − dz² is −0.02, with z along the axis of Vzz. These counts move charge from anions to cations, so they compare only between sites with like neighbours, and to about 0.03 electron. A positive imbalance makes Vzz more positive, but uneven p orbitals, which aren't counted, often outweigh it."]}, "run_times": {"this_property": ["r²SCAN+U single point with electric field gradients (24 atoms, 128 k-points, spin-polarised): 38 s on 16 vCPUs (AMD EPYC).", "r²SCAN+U single point (24 atoms, 128 k-points, spin-polarised): 45 s on 16 vCPUs (AMD EPYC).", "Together these used 22 vCPU-minutes."]}}